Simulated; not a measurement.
{"formula": "C4H6ClLiO6", "space_group": "P-1", "property": "relaxed structure and formation energy", "method": {"name": "r²SCAN+rVV10", "program": "dft", "known_error": "On molecular and organic crystals with hydrogen in our tests, none with a Hubbard U, it put 14 formation energies 0.1 eV per atom below their measured enthalpies, and made volumes 5% too small, on average. Its competing phases and elements may have used any of our builds. Put on one zero, their energies agreed within 0.13 meV per atom in nine of ten, but about one magnetic run in fifty ended in another state."}, "notes": ["The hull is built from a list of measured and predicted phases of these elements, in the same method. Most of those were relaxed by a learned potential and then loosely by DFT, which in a few left the potential's cell as it was.", "The formation energy leaves out zero-point energy, which matters with so much hydrogen.", "An organic compound can lie far above the hull and still keep, since its bonds change only over high barriers.", "The groups are judged by their atoms' distances, and leave out bonds to metals.", "A label such as H1 counts that element's sites, in the structure's order.", "The formation energy is relative to bcc Li, H₂ molecules, graphite, O₂ molecules and Cl₂ molecules.", "Our list of phases has no other structure of this formula, so none was compared.", "The gap in r²SCAN+rVV10 is typically 20 to 30% too narrow, by our tests."], "values": {"formation_energy_eV_per_atom": -0.531, "energy_above_hull_meV_per_atom": 595, "cohesive_energy_eV_per_atom": 4.14, "band_gap_eV": 5.7, "gap_is_direct": true, "least_direct_gap_eV": 5.7, "density_g_per_cm3": 1.81, "volume_Å3_per_atom": 9.82, "magnetic_order": "none", "covalent_groups_of_non_metals_per_formula_unit": {"C4H6O2": 1, "ClO4": 1}, "dimensions_of_bonding": 1, "is_polar": false, "nearest_neighbours_Å": {"H–C": 1.08, "C–O": 1.23, "O–Cl": 1.43, "Li–O": 1.91}, "neighbours": {"Li": "4 O (1 at 1.91, 2 at 1.92 and 1 at 1.96 Å) [LiO₄, with angles of 88 to 120°]", "H1, H2, H3, H4, H5 and H6": "1 C at 1.08 to 1.10 Å", "C1": "2 O at 1.23 and 1.32 Å (120° apart) and 1 C at 1.49 Å", "C2": "2 H at 1.08 and 1.09 Å (110° apart), 1 O at 1.47 Å and 1 C at 1.52 Å (O–C–C 104°)", "C3 and C4": "2 H at 1.09 to 1.10 Å (108 to 109° apart) and 2 C at 1.49 to 1.53 Å (C–C–C 102°)", "O1": "2 C at 1.32 and 1.47 Å (109° apart)", "O2": "1 C at 1.23 Å and 2 Li at 1.92 and 1.96 Å", "O3 and O5": "1 Cl at 1.46 to 1.47 Å and 1 Li at 1.91 to 1.92 Å", "O4 and O6": "1 Cl at 1.43 to 1.44 Å", "Cl": "4 O at 1.43 to 1.47 Å"}, "shortest_distances_of_other_pairs_Å": {"Li–Li": 2.78}, "lowest_mixture_of_other_formulas": [{"formula": "LiCl·2H2O", "space_group": "P2_1/c", "share_of_atoms": 0.444, "formation_energy_eV_per_atom": -1.355, "structure_is_by_analogy": true}, {"formula": "CO2", "space_group": "Pa-3", "share_of_atoms": 0.25, "formation_energy_eV_per_atom": -1.384, "structure_is_from": "the Materials Project"}, {"formula": "H2O", "space_group": "R-3", "share_of_atoms": 0.167, "formation_energy_eV_per_atom": -1.067, "structure_is_from": "the Materials Project"}, {"formula": "C", "share_of_atoms": 0.139}], "energy_above_that_mixture_meV_per_atom": 595}, "measured": ["Measured at 110 K: a = 5.011 Å, b = 7.989 Å, c = 9.713 Å, α = 88.49°, β = 82.68° and γ = 73.94° (Seo et al., The Journal of Physical Chemistry C, 2014; COD 1518227). The relaxed volume is 4.6% smaller. In the measured cell, the relaxed fractional coordinates put every atom but H within 0.09 Å of its measured place, and every H within 0.19 Å. A measured place of H is often rough, above all where it was found with X-rays, which hardly see H and put it too near the atom that it is bonded to.", "Measured: volume 10.29 Å³/atom (110 K, diffraction)."], "structure": {"cell": {"a": 4.95, "b": 7.868, "c": 9.58, "alpha": 88.69, "beta": 81.65, "gamma": 73.31}, "sites": [["Li", "2i", 0.0702, 0.1236, 0.4063], ["H", "2i", -0.0015, 0.2229, 0.0316], ["H", "2i", 0.0212, 0.4683, 0.8745], ["H", "2i", 0.1891, 0.3955, 0.6252], ["H", "2i", 0.3311, 0.0861, 0.9445], ["H", "2i", 0.3895, 0.3788, 0.8855], ["H", "2i", 0.4621, 0.209, 0.6644], ["C", "2i", 0.0572, 0.171, 0.706], ["C", "2i", 0.1394, 0.1927, 0.9319], ["C", "2i", 0.2039, 0.3504, 0.8544], ["C", "2i", 0.2441, 0.2903, 0.7007], ["O", "2i", 0.0108, 0.8781, 0.1643], ["O", "2i", 0.0303, 0.8844, 0.3926], ["O", "2i", 0.1848, 0.7171, 0.7022], ["O", "2i", 0.3371, 0.4606, 0.3497], ["O", "2i", 0.4485, 0.1468, 0.3584], ["O", "2i", 0.4919, 0.2879, 0.1383], ["Cl", "2i", 0.4806, 0.7026, 0.7151]], "relaxed_in": "r²SCAN+rVV10", "before_relaxation": {"source": "a measured one from the Crystallography Open Database", "space_group": "P-1", "cell": {"a": 5.011, "b": 7.989, "c": 9.713, "alpha": 88.49, "beta": 82.68, "gamma": 73.94}, "sites": [["Li", "2i", 0.0655, 0.1258, 0.4057], ["H", "2i", 0.002, 0.2179, 0.0124], ["H", "2i", 0.049, 0.455, 0.8691], ["H", "2i", 0.192, 0.3805, 0.638], ["H", "2i", 0.299, 0.0997, 0.9466], ["H", "2i", 0.365, 0.3692, 0.884], ["H", "2i", 0.433, 0.2171, 0.6728], ["C", "2i", 0.0604, 0.1689, 0.7047], ["C", "2i", 0.1306, 0.1928, 0.9304], ["C", "2i", 0.204, 0.3461, 0.8543], ["C", "2i", 0.2454, 0.2875, 0.7026], ["O", "2i", 0.0128, 0.8784, 0.1681], ["O", "2i", 0.0213, 0.8872, 0.3943], ["O", "2i", 0.2005, 0.7172, 0.698], ["O", "2i", 0.3328, 0.4539, 0.3492], ["O", "2i", 0.4387, 0.1477, 0.3536], ["O", "2i", 0.4841, 0.2929, 0.1412], ["Cl", "2i", 0.4894, 0.7032, 0.7148]]}}, "notes_on_the_results": {"notes": ["DFT reaches this structure both by itself and after a learned potential has taken the relaxation's first steps. No distortion of lower symmetry was looked for, except any that an order of spins or orbitals brings, so the crystal may be unstable against one.", "Through its 4 O, Li shares an edge with 1 Li, and corners with 2 Cl. Through its 4 O, Cl shares corners with 2 Li. That count leaves out C.", "The strongest bonds, judged by their lengths, form chains, and the shortest contact between those is H–H at 2.22 Å. Between atoms other than H it is C–O at 3.06 Å.", "The relaxed crystal is itself among the listed phases, and the Materials Project or the COD lists a sample in its space group.", "No moments survive from a start with parallel spins.", "The band gap is direct, at the zone-boundary point k = (0.5, 0.5, 0.5). The valence bands are as high at the zone-boundary point k = (0.5, 0, 0.5), to within 0.01 eV. Here k is in the reciprocal axes of the conventional cell."]}, "run_times": {"relaxation_and_ground_state": ["The learned potential PET-MAD, first guess at the structure, which DFT may not use (36 atoms): 26 s on 4 vCPUs (AMD EPYC).", "r²SCAN+rVV10 single point, 2 runs (36 atoms, 30 k-points, spin-polarised): 10 to 12 s each on 16 vCPUs (AMD EPYC).", "r²SCAN+rVV10 relaxation, 4 runs (36 atoms): from 14 s (24 k-points, 9 steps) to 27 s (30 k-points, 14 steps) on 16 vCPUs (AMD EPYC), summing to 78 s.", "r²SCAN+rVV10 single point with band energies, 2 runs (36 atoms, 30 k-points): 12 s (bands at 69 k-points) and 15 s (bands at 116 k-points) on 16 vCPUs (AMD EPYC).", "Together these used 36 vCPU-minutes."]}}